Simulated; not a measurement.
{"formula": "AgBiO3", "space_group": "Cmmm", "property": "electric field gradients and quadrupole couplings", "method": {"name": "r²SCAN", "program": "dft", "known_error": "In our tests on 74 crystals, none a known magnet or with a U, 83 quadrupole couplings lay typically 10% from the measured ones, but small ones can be far off, and in four salts with nearly degenerate d orbitals Fe's Mössbauer splittings were mostly 1.6 to 3 times too large."}, "notes": ["The gradients are for atoms at rest. Vzz is the tensor's principal value of largest size. A coupling is the size of eQVzz/h, for the isotope's tabulated quadrupole moment Q (Stone, IAEA, INDC(NDS)-0833, 2021, and for Bi arXiv:2503.19488). A site's number counts its element's sites in the structure's order. The gradients are calculated with harder PAW data than usual, which can change the gradients at elements other than Bi by about a tenth.", "Spin–orbit coupling is left out, which can move the gradients at and beside Bi. In our tests it moved some heavy elements' by next to nothing, and Bi's in Bi₂Se₃ by over half.", "The gradients are those of the magnetic state, whose order, uneven filling of the orbitals or slight distortion can give a site a gradient or an asymmetry that the structure's symmetry forbids. Where it makes a site's atoms differ, the largest is given. An NQR line leaves out the hyperfine field of that order, which would split it.", "The remaining notes are on the crystal's structure and ground state.", "Without a U, r²SCAN can turn an insulating oxide or halide with moments into a metal.", "r²SCAN can give a metal moments that are too large, or that the real one lacks, and can choose the wrong order."], "caution": "The crystal's structure or ground state is in some doubt; see the notes after the results.", "structure": {"cell": {"a": 7.936, "b": 10.78, "c": 3.48}, "sites": [["Ag", "2a", 0, 0, 0], ["Ag", "2b", 0.5, 0, 0], ["Bi", "4f", 0.25, 0.25, 0.5], ["O", "4j", 0, 0.1441, 0.5], ["O", "8p", 0.1784, 0.3664, 0]], "relaxed_in": "r²SCAN", "starting_structure": "a calculated one from the Materials Project"}, "values": {"sites": {"Ag1": {"Vzz_1e21_V_per_m2": 0.74, "asymmetry": 0.27}, "Ag2": {"Vzz_1e21_V_per_m2": 15.0, "asymmetry": 0.15}, "Bi": {"Vzz_1e21_V_per_m2": 17.1, "asymmetry": 0.73, "Vzz_axis": "at 52° to its shortest bond (to O)", "isotope": "209Bi", "quadrupole_coupling_size_MHz": 174, "highest_NQR_line_MHz": 27.7}, "O1": {"Vzz_1e21_V_per_m2": -3.77, "asymmetry": 0.45, "isotope": "17O", "quadrupole_coupling_size_MHz": 2.34, "highest_NQR_line_MHz": 0.676}, "O2": {"Vzz_1e21_V_per_m2": -12.9, "asymmetry": 0.02, "isotope": "17O", "quadrupole_coupling_size_MHz": 7.96, "highest_NQR_line_MHz": 2.39}}}, "ground_state": {"method": "r²SCAN", "program": "dft", "energy_above_hull_meV_per_atom": 67, "magnetic_order": "antiferromagnetic", "kind_of_order_is_decided_in_this_method": false}, "notes_on_the_results": {"notes": ["By Löwdin's projections, Bi's p orbital along the axis of Vzz holds 0.52 electrons, and the two across it 0.56 each on average. These counts move charge from anions to cations, so they compare only between sites with like neighbours, and to about 0.03 electron. In our tests an imbalance of under 0.2 electron followed the gradient poorly.", "At Ag1, Ag2, O1 and O2, a coarser mesh of k-points may change the gradient by up to a quarter, or by 0.04 × 10²¹ V/m² where it is small.", "The remaining notes are on the crystal's structure and ground state.", "Started from a learned potential's guess instead, DFT relaxes the crystal into another form, with space group Cmmm and 14.73 Å³ per atom, which is 4 meV per atom lower.", "Another structure of this formula, a measured one (COD 1509237) in space group R-3, lies 6 meV per atom below the crystal.", "The magnetic order is undecided, since the lowest states are too close to rank with confidence."]}, "run_times": {"this_property": ["r²SCAN single point with electric field gradients, 2 runs (20 atoms, spin-polarised, 800 eV cutoff): 1.8 min (320 k-points) and 2.1 min (630 k-points) on 16 vCPUs (Intel Xeon).", "r²SCAN single point (20 atoms, 330 k-points, spin-polarised): 59 s on 16 vCPUs (Intel Xeon).", "Together these used 78 vCPU-minutes."]}}